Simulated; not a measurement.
{"formula": "Hf5Sn2C3", "space_group": "R-3m", "property": "band gap", "method": {"name": "HSE06, without phonons or spin–orbit coupling", "program": "dft", "known_error": "In our tests HSE06 closed several narrow gaps, of up to 0.3 eV, and an optical one of 0.75 eV. A zero can also be false where the real crystal has a lower symmetry."}, "structure": {"cell": {"a": 3.33, "c": 51.088}, "sites": [["Hf", "3a", 0, 0, 0], ["Hf", "6c", 0, 0, 0.1905], ["Hf", "6c", 0, 0, 0.2839], ["Sn", "6c", 0, 0, 0.0961], ["C", "3b", 0, 0, 0.5], ["C", "6c", 0, 0, 0.3602]], "relaxed_in": "r²SCAN", "starting_structure": "a calculated one, made by putting other elements into a structure from the Materials Project or the Crystallography Open Database and relaxing it with the learned potential PET-OMat"}, "values": {"band_gap_eV": 0.0, "band_gap_with_spin_orbit_eV": null}, "ground_state": {"method": "r²SCAN", "program": "dft", "energy_above_hull_meV_per_atom": 0, "band_gap_eV": 0.0, "band_gap_with_spin_orbit_eV": 0.0, "magnetic_order": "none"}, "notes_on_the_results": {"notes": ["HSE06 with spin–orbit coupling wasn't run, since so plain a metal would have no gap with it either."]}, "run_times": {"this_property": ["HSE06 single point with band energies (10 atoms, 121 k-points, bands at 6 k-points): 26 s on 16 vCPUs (AMD EPYC)."]}}